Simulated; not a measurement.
{"formula": "ScZr3", "space_group": "Imm2", "property": "plasma frequency and Fermi velocity", "method": {"name": "r²SCAN", "program": "The DFT code and BoltzTraP2 26.3.1", "known_error": "In our tests on 28 metals, its plasma frequencies missed the measured ones by 13% in the median and were mostly too high, most of all in the magnets Fe and FeSn, at 1.7 and 2.6 times the measured."}, "notes": ["BoltzTraP2 interpolated the bands from 372 irreducible k-points. The sums over the Fermi surface are at 300 K, without spin–orbit coupling. The plasma frequency is Drude's, unscreened. All electrons are taken to have one mean free path λ, which isn't calculated. Correlations that make electrons heavier are left out."], "caution": "The crystal's structure or ground state is in some doubt; see the notes after the results.", "values": {"plasma_frequency_eV": 2.89, "rms_fermi_velocity_1e5_m_per_s": 3.17, "resistivity_times_mean_free_path_1e-16_ohm_m2": 20.8, "lowest_plasma_frequency_eV": 2.12, "highest_plasma_frequency_eV": 3.43, "resistivity_times_mean_free_path_along_best_axis_1e-16_ohm_m2": 15.1, "resistivity_times_mean_free_path_along_worst_axis_1e-16_ohm_m2": 35.6}, "structure": {"cell": {"a": 3.259, "b": 10.246, "c": 5.66}, "sites": [["Sc", "2a", 0, 0, 0], ["Zr", "2b", 0, 0.5, 0.0044], ["Zr", "4d", 0, 0.2507, 0.6714]], "relaxed_in": "r²SCAN", "starting_structure": "a calculated one from the Alexandria database"}, "ground_state": {"method": "r²SCAN", "program": "dft", "energy_above_hull_meV_per_atom": 19, "magnetic_order": "none"}, "notes_on_the_results": {"notes": ["The plasma frequency is 3.43 eV along a, 2.98 along c and 2.12 along b, with a root mean square of 2.89. On their own k-mesh, these sums have 0.75 states per eV and atom at the Fermi level.", "The resistivity times λ is 15.1 × 10⁻¹⁶ Ω m² along a, 20.0 along c and 35.6 along b, with a harmonic mean of 20.8.", "The remaining notes are on the crystal's structure and ground state.", "Another structure of this formula, one from the Materials Project in space group P6_3/mmc, lies 12 meV per atom below the crystal."]}, "run_times": {"this_property": ["r²SCAN single point with band energies, 3 runs (4 atoms, 480 k-points): from 26 s (bands at 135 k-points) to 40 s (bands at 320 k-points) on 4 vCPUs (Intel Xeon), summing to 1.7 min.", "BoltzTraP2, band interpolation and Boltzmann transport, 2 runs (4 atoms, 6 bands): 4 s (135 irreducible k-points) and 4 s (372 irreducible k-points) on 4 vCPUs (AMD EPYC).", "Together these used 7.3 vCPU-minutes."]}}